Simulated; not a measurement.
{"material": "amorphous Si₆₃H₁₉N₁₈ at 2.310 g/cm³", "nominal_atomic_percent": {"H": 19.0, "N": 18.0, "Si": 63.0}, "how_its_cells_were_made": "Learned potentials (NEPs) cooled 6 melts of about 114 atoms (starting temperature 3000 to 3400 K) at 6.6 to 27 K/ps, at the stated density. Of several coolings of each, the amorphous one of lowest energy was annealed by the learned potential PET-MAD. The amorphous ones were 6 from NEP89. VASP, in r²SCAN+rVV10 without spin, then relaxed each glass's atoms at 0 K. Springs hindered gas molecules from forming while it was hot. The density is an input. So fast a quench leaves far more dangling bonds than a real film has, and the composition may really crystallise or unmix.", "cells": 6, "density": {"method": "It's an input.", "g_per_cm3": 2.31}, "pressure": {"method": "The static pressure at that density, in r²SCAN+rVV10 by our DFT code.", "known_error": "It was within 1.5 GPa of VASP's in 19 films. It depends on the quench, and isn't a prediction of a deposited film's stress.", "gpa": 1.4}, "thermal_conductivity": {"method": "Calculated by the harmonic theory of Allen and Feldman, in r²SCAN+rVV10 without spin, by our plane-wave PAW DFT code. That relaxed each cell's atoms again at its volume, to 0.003 eV/Å, and found its force constants by perturbation theory, at 500 eV and the k-point (¼, ¼, ¼). They were interpolated to 4×4×4 wavevectors, with the long-ranged forces of the Born charges. Those forces are left out in cells 3, 5 and 6, where the filled and empty levels at that k-point, which may be a defect's, lie within 0.5 eV, and the levels there are smeared by 0.05 eV. A mode's diffusivity sums its couplings to the others by the heat flux, and we gave that sum's delta function a Gaussian's standard deviation of 1.2 to 1.3 meV, which is four spacings of the lower half of the modes. The modes have Bose–Einstein statistics, and the structure is frozen at every temperature. Anharmonicity, the long free paths of sound waves, any electrons' heat and a film's interfaces are left out.", "known_error": "It failed its check, and can read far too low. For 17 films of silicon nitride, silicon and carbon at room temperature, it gave a median 0.7 of the measured value, and 0.4 to 1.0 for eight in ten. It told them apart no better than one constant does. Hydrogenated silicon came out at a third of the measured value, and a bulk diamond-like carbon at under a tenth. Three carbon films read 0.8 to 1.5 at room temperature, and 0.4 to 0.9 at 100 K.", "numerical_tests": "In tests on ten networks' cells, more k-points moved the value at 300 K by 1% or less, and the Born charges' forces by up to 3%. Twice the atoms raised silicon's by 11%. VASP's force constants, with our own sum, agreed within about 1% in one cell.", "cautions": ["Some of these results are doubtful; see the notes after them."], "at_300_k_w_per_m_k": 0.688, "its_standard_error_over_the_cells": 0.008, "by_cell_at_300_k_w_per_m_k": {"1": 0.691, "2": 0.668, "3": 0.664, "4": 0.715, "5": 0.7, "6": 0.688}, "thermal_diffusivity_at_300_k_mm2_per_s": 0.383, "by_temperature_w_per_m_k": {"100 K": 0.379, "150 K": 0.515, "200 K": 0.599, "250 K": 0.652, "300 K": 0.688, "400 K": 0.73, "500 K": 0.753, "600 K": 0.766}, "notes_on_the_results": {"cautions": ["In every cell, halving or doubling the Gaussian changes the value at 100 K by 10 to 13%."]}}, "minimum_thermal_conductivity": {"method": "Cahill and Pohl's formula, for comparison, with the speeds of sound from Voigt's averages of VASP's r²SCAN+rVV10 elastic constants. For those a learned potential proposed how the ions follow a strain.", "known_error": "For 17 films, the value at 300 K was a median 0.75 of the measured one, and 0.55 to 1.5 for eight in ten. It told them apart no better than one constant does.", "longitudinal_and_transverse_speeds_km_per_s": [7.75, 4.37], "at_300_k_w_per_m_k": 1.2, "at_high_temperature_w_per_m_k": 1.5}, "thermodynamics": {"method": "Our harmonic sums over the same r²SCAN+rVV10 modes of our DFT code, at constant volume.", "known_error": "They weren't checked against measurements. They leave out anharmonicity, expansion, the glass transition and the configurational entropy.", "heat_capacity_j_per_g_k": {"100 K": 0.268, "150 K": 0.437, "200 K": 0.578, "250 K": 0.69, "300 K": 0.777, "400 K": 0.898, "500 K": 0.975, "600 K": 1.03}, "vibrational_entropy_at_300_k_j_per_k_and_mole_of_atoms": 14.6, "zero_point_energy_mev_per_atom": 105.0}, "vibrations": {"method": "Our sums over the same harmonic r²SCAN+rVV10 modes and Allen–Feldman diffusivities of our DFT code, with the cells pooled. A participation ratio is 1 where all atoms share a mode's energy equally.", "known_error": "They weren't checked against measurements. In four cells of various glasses, VASP's wavenumbers agreed within about 5 cm⁻¹ (root mean square). So small a cell describes the lowest band poorly, and overstates a localised mode's participation ratio.", "columns": ["per cent of the modes", "their mean diffusivity in mm²/s", "per cent of the conductivity at 300 K", "their mean participation ratio at Γ", "per cent of the infrared intensity at Γ, by the Born charges of cells 1, 2 and 4"], "by_wavenumber_per_cm": {"0 to 200": [19.2, 0.699, 53.4, 0.38, 0.7], "200 to 400": [24.9, 0.404, 35.1, 0.4, 3.3], "400 to 600": [25.2, 0.143, 9.9, 0.25, 7.9], "600 to 800": [10.4, 0.044, 0.8, 0.08, 22.9], "800 to 1000": [12.1, 0.062, 0.8, 0.1, 51.7], "1000 to 1200": [1.8, 0.023, 0.0, 0.05, 3.0], "1400 to 1600": [0.1, 0.0, 0.0, 0.01, 0.0], "1800 to 2000": [0.1, 0.0, 0.0, 0.02, 0.0], "2000 to 2200": [3.7, 0.003, 0.0, 0.01, 6.9], "2200 to 2400": [2.0, 0.002, 0.0, 0.01, 3.2], "3400 to 3600": [0.3, 0.0, 0.0, 0.01, 0.1]}}, "dielectric_response": {"method": "Perturbation theory in r²SCAN+rVV10 by our DFT code, on a shifted 2×2×2 mesh, with the ions' part from the harmonic modes at Γ. One soft mode can dominate that part in a cell, so these are medians over cells 1, 2 and 4.", "known_error": "These weren't checked against measurements, and defect levels in a quenched cell's gap can inflate them. In 16 cells the electronic constant was a median 7% above that of a method in VASP, and the static one 11%.", "electronic_dielectric_constant": 10.5, "static_dielectric_constant": 12.8, "mean_born_charges_e": {"H": -0.56, "N": -3.09, "Si": 1.06}}, "run_times": ["r²SCAN+rVV10 relaxation, perturbation theory with a field and Allen–Feldman sums in our DFT code, 3 runs (113 to 114 atoms): 949 to 1,032 s each on 16 vCPUs (AMD EPYC).", "r²SCAN+rVV10 relaxation, perturbation theory and Allen–Feldman sums in our DFT code, 3 runs (113 to 114 atoms): 674 to 691 s each on 16 vCPUs (AMD EPYC)."]}